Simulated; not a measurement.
{"material": "Na on AlGaN₂(000-1)", "family": "contacts to nitride semiconductors", "design": {"semiconductor": "AlGaN2", "face": "(000-1)", "contact": "Na"}, "name": "Na on AlGaN₂(000-1)", "semiconductor": "AlGaN2", "semiconductor_face": "(000-1)", "contact": "Na", "contact_structure": "bcc", "contact_space_group": "Im-3m", "spin": "none, so any magnetic order is left out", "terminating_element": null, "segregated_element": null, "method": "Periodic cells of alternating semiconductor and contact, each with two interfaces and its own orientation of the contact, which takes the strain. The learned potential PET-MAD chose each cell's endings and arrangement. Our DFT code then relaxed all but the semiconductor's middle in r²SCAN (PAW, 480 eV). A barrier joins r²SCAN's Fermi level to the bulk's HSE06 band edges through the electrostatic potential in that middle, with spin–orbit coupling in the valence edge. It is the named face's, and the interface energy is the mean of that face's and the opposite one's. The interface energy is against the bulk semiconductor and the strained contact, whose strain energy is the learned potential's, at the chemical potentials given, which are in the middle of any range that is left free, and against the pure element for any added atoms. That with no reservoir has each cell at the potentials that favour it least, of those that the two crystals allow with the difference between the two mixed elements held as given. A relaxation has settled once its forces are under 0.12 eV/Å and the next step promises under 0.03 eV, or once they are under 0.35 eV/Å and two steps have gained under 0.03 eV.", "check_against_measurements": {"summary": "This method failed its comparison with measurements on such contacts. Against published electron barriers of 13 contacts on GaN and AlN, it was 1.16 eV off (root mean square), though studies of n-type and p-type layers differ by more than that among themselves. Within one study, the difference between two contacts was 1.00 eV off, which is worse than the 0.42 eV of predicting none. AlGaN₂, BN, most compounds and interface energies are unchecked. That comparison came before the search was made to favour stoichiometric faces, and a rerun of most of its cases was still worse than predicting none. The calculated gaps of GaN and AlN are 3.15 and 5.61 eV, against a measured 3.43 (Liu et al., MRS Proceedings) and 6.02 (Physical Review B 82, 075208, 2010). So these values are this method's, and aren't known to be a real contact's.", "properties": {}}, "notes": ["across this face the ordered alloy is a stack of pure planes, and each face is tried with only three of its four endings, so which parent compound's layer the contact meets, and a surplus of up to a plane, needn't be a preference", "on this polar face the barrier is rough, as the potential's slope in the semiconductor's middle is followed in a straight line to the face", "every interface is clean and at 0 K; the search lets the outer 3 to 4 Å of each crystal mix, which for a reactive metal can take up most or all of the contact, as that may be only 11 Å thick", "the search is short and can miss the lowest arrangement, and the barriers have no image lowering or band bending", "the k-mesh is shifted to leave out the zone's centre, so states at a band's very edge aren't sampled; a negative barrier means that the Fermi level lies in the band, and its size is rough", "VASP supplied the band edges' small steps from the k-mesh to the true extrema, and the spin–orbit shift", "the two mixed elements' chemical potentials differ as the energies of formation of AlN and GaN do, or as nearly as the contact allows", "in choosing the cells, any more or less N than a stoichiometric face has was priced at whichever end of the semiconductor's range of chemical potentials favours it least", "AlGaN₂ is an ordered crystal, which stands for the alloy with equal parts", "the search could add or remove outer atoms, so the element that meets the contact needn't be the one that usually ends this face"], "caution": "Some of these results are doubtful; see the notes after them.", "electron_barrier_eV": 3.97, "hole_barrier_eV": 0.21, "hse06_band_gap_eV": 4.18, "interface_energy_J_per_m2": 1.7, "interface_energy_with_no_reservoir_J_per_m2": 1.78, "values_are": "means over the cells", "cells_without_a_result": 0, "barrier_standard_error_eV": 0.34, "barrier_standard_error_is": "from these cells' scatter", "chemical_potentials_against_the_elements_eV": {"Al": -2.6, "Ga": -0.65, "N": -0.65, "Na": 0.0}, "cells": [{"contact_face": "(211)", "contact_strains_percent": [5.3, -0.7], "area_angstrom2": 68.5, "formula": "Al39Ga32N72Na25", "electron_barrier_eV": 3.63, "hole_barrier_eV": 0.55, "interface_energy_J_per_m2": 1.61, "rough_electron_barrier_at_the_opposite_face_eV": 0.73, "k_mesh": [4, 4, 1], "largest_force_eV_per_angstrom": 0.092, "relaxation_settled": true, "thickest_mixed_layer_angstrom": 0.0, "contact_atoms": 25, "contact_atoms_over_3.6_angstrom_from_the_semiconductors": 12, "structure_from_the_learned_potential": {"lattice_angstrom": [[6.291, 0.0, 0.0], [0.0, 10.896, 0.0], [3.108, 5.999, 35.328]], "species": ["Na", "Na", "Na", "Na", "Na", "Na", "N", "N", "N", "N", "N", "N", "N", "N", "Al", "Al", "Al", "Al", "Al", "Al", "Al", "Ga", "Ga", "Ga", "N", "N", "N", "N", "N", "N", "N", "N", "Ga", "Ga", "Ga", "Ga", "Ga", "Al", "Al", "Al", "Al", "Al", "Al", "Al", "Al", "N", "N", "N", "N", "N", "N", "N", "N", "Ga", "Ga", "Ga", "Ga", "Ga", "Ga", "Ga", "Ga", "N", "N", "N", "N", "N", "N", "N", "N", "Al", "Al", "Al", "Al", "Al", "Al", "Al", "Al", "N", "N", "N", "N", "N", "N", "N", "N", "Ga", "Ga", "Ga", "Ga", "Ga", "Ga", "Ga", "Ga", "N", "N", "N", "N", "N", "N", "N", "N", "Al", "Al", "Al", "Al", "Al", "Al", "Al", "Al", "N", "N", "N", "N", "N", "N", "N", "N", "Ga", "Ga", "Ga", "Ga", "Ga", "Ga", "Ga", "Ga", "N", "N", "N", "N", "N", "N", "N", "N", "Al", "Al", "Al", "Al", "Al", "Al", "Al", "Al", "N", "N", "N", "N", "N", "N", "N", "N", "Na", "Na", "Na", "Na", "Na", "Na", "Na", "Na", "Na", "Na", "Na", "Na", "Na", "Na", "Na", "Na", "Na", "Na", "Na"], "cartesian_positions_angstrom": [[0.135, 8.607, -13.479], [1.541, 4.475, -13.48], [4.743, 4.457, -13.505], [6.26, 1.253, -13.503], [3.212, 7.425, -13.292], [3.14, 10.858, -11.198], [6.291, 3.691, -9.916], [6.3, 9.068, -9.916], [3.15, 3.654, -9.923], [1.558, 6.311, -9.921], [4.737, 6.304, -9.916], [1.509, 0.973, -9.927], [4.787, 0.974, -9.935], [3.128, 8.911, -9.93], [1.562, 2.738, -10.168], [4.736, 2.738, -10.228], [0.004, 10.925, -10.121], [0.003, 5.461, -10.522], [1.575, 8.12, -10.411], [4.717, 8.131, -10.111], [3.146, 5.455, -10.565], [1.612, 0.895, -7.966], [4.681, 0.897, -7.973], [3.12, 9.1, -7.985], [1.579, 2.72, -7.304], [4.715, 2.718, -7.294], [0.009, 5.457, -7.258], [-0.0, 10.908, -7.321], [3.14, 5.458, -7.265], [4.704, 8.166, -7.322], [1.589, 8.159, -7.275], [3.147, -0.012, -7.285], [4.72, 6.323, -7.888], [1.576, 6.35, -7.925], [3.151, 3.658, -7.864], [6.289, 3.651, -7.859], [6.311, 9.066, -7.826], [6.295, 5.452, -5.349], [1.582, 8.169, -5.363], [0.0, 0.007, -5.386], [1.576, 2.716, -5.371], [3.144, 5.451, -5.353], [4.712, 8.173, -5.38], [3.147, 10.891, -5.377], [4.718, 2.716, -5.368], [4.718, 6.359, -4.826], [-0.002, 9.081, -4.845], [4.719, 0.905, -4.83], [0.002, 3.627, -4.832], [1.574, 6.356, -4.814], [3.148, 9.078, -4.824], [1.573, 0.905, -4.832], [3.145, 3.628, -4.83], [4.718, 6.356, -2.846], [0.0, 9.08, -2.846], [4.718, 0.908, -2.846], [0.0, 3.632, -2.846], [1.573, 6.356, -2.846], [3.145, 9.08, -2.846], [1.573, 0.908, -2.846], [3.145, 3.632, -2.846], [6.291, 5.448, -2.178], [1.573, 8.172, -2.178], [0.0, 0.0, -2.178], [1.573, 2.724, -2.178], [3.145, 5.448, -2.178], [4.718, 8.172, -2.178], [3.145, 10.896, -2.178], [4.718, 2.724, -2.178], [6.291, 5.448, -0.286], [1.573, 8.172, -0.286], [0.0, 0.0, -0.286], [1.573, 2.724, -0.286], [3.145, 5.448, -0.286], [4.718, 8.172, -0.286], [3.145, 10.896, -0.286], [4.718, 2.724, -0.286], [4.718, 6.356, 0.286], [0.0, 9.08, 0.286], [4.718, 0.908, 0.286], [0.0, 3.632, 0.286], [1.573, 6.356, 0.286], [3.145, 9.08, 0.286], [1.573, 0.908, 0.286], [3.145, 3.632, 0.286], [4.718, 6.356, 2.252], [0.0, 9.08, 2.252], [4.718, 0.908, 2.252], [0.0, 3.632, 2.252], [1.573, 6.356, 2.252], [3.145, 9.08, 2.252], [1.573, 0.908, 2.252], [3.145, 3.632, 2.252], [6.291, 5.448, 2.919], [1.573, 8.172, 2.919], [0.0, 0.0, 2.919], [1.573, 2.724, 2.919], [3.145, 5.448, 2.919], [4.718, 8.172, 2.919], [3.145, 10.896, 2.919], [4.718, 2.724, 2.919], [6.292, 5.45, 4.822], [1.574, 8.173, 4.822], [0.001, -0.001, 4.82], [1.575, 2.724, 4.818], [3.146, 5.45, 4.82], [4.719, 8.173, 4.822], [3.146, 10.895, 4.822], [4.718, 2.724, 4.818], [4.717, 6.357, 5.382], [0.0, 9.08, 5.387], [4.719, 0.908, 5.383], [0.0, 3.629, 5.378], [1.574, 6.356, 5.382], [3.146, 9.081, 5.386], [1.572, 0.908, 5.383], [3.145, 3.631, 5.385], [0.0, 3.628, 7.346], [4.721, 0.91, 7.354], [4.716, 6.358, 7.358], [3.146, 3.638, 7.359], [0.0, 9.075, 7.366], [1.571, 0.91, 7.354], [1.576, 6.358, 7.358], [3.146, 9.08, 7.365], [6.29, 5.44, 7.973], [1.573, 8.172, 8.005], [3.145, 0.009, 7.989], [3.145, 5.45, 8.002], [4.718, 8.172, 8.005], [1.572, 2.726, 8.001], [4.718, 2.726, 8.001], [6.291, 0.001, 8.004], [6.292, 5.444, 9.871], [3.148, 0.005, 9.89], [1.599, 8.154, 9.927], [3.147, 5.485, 9.922], [1.576, 2.732, 9.905], [4.697, 8.154, 9.926], [4.719, 2.732, 9.905], [6.293, 10.884, 9.909], [1.553, 6.343, 10.49], [3.147, 9.103, 10.492], [4.739, 6.343, 10.49], [1.574, 0.911, 10.536], [0.001, 3.632, 10.538], [6.292, 9.073, 10.544], [3.147, 3.64, 10.54], [4.72, 0.911, 10.537], [0.001, 7.247, 12.111], [1.6, 4.629, 12.131], [1.61, 9.906, 12.134], [3.149, 1.819, 12.14], [0.004, 1.81, 12.132], [4.695, 4.629, 12.131], [4.683, 9.903, 12.136], [3.121, 3.664, 15.556], [3.129, 0.058, 15.557], [3.134, 7.286, 14.376], [6.267, 1.929, 15.668], [6.283, 9.05, 15.691], [6.272, 5.668, 15.855], [3.083, 1.76, 18.82], [3.096, 8.95, 18.426], [3.086, 5.537, 18.442], [6.232, 0.008, 18.629], [6.239, 7.236, 19.902], [6.24, 3.707, 18.81]]}, "structure_relaxed_in_r2scan": {"lattice_angstrom": [[6.291, 0.0, 0.0], [0.0, 10.896, 0.0], [3.122, 5.795, 34.862]], "species": ["Na", "Na", "Na", "Na", "Na", "Na", "N", "N", "N", "N", "N", "N", "N", "N", "Al", "Al", "Al", "Al", "Al", "Al", "Al", "Ga", "Ga", "Ga", "N", "N", "N", "N", "N", "N", "N", "N", "Ga", "Ga", "Ga", "Ga", "Ga", "Al", "Al", "Al", "Al", "Al", "Al", "Al", "Al", "N", "N", "N", "N", "N", "N", "N", "N", "Ga", "Ga", "Ga", "Ga", "Ga", "Ga", "Ga", "Ga", "N", "N", "N", "N", "N", "N", "N", "N", "Al", "Al", "Al", "Al", "Al", "Al", "Al", "Al", "N", "N", "N", "N", "N", "N", "N", "N", "Ga", "Ga", "Ga", "Ga", "Ga", "Ga", "Ga", "Ga", "N", "N", "N", "N", "N", "N", "N", "N", "Al", "Al", "Al", "Al", "Al", "Al", "Al", "Al", "N", "N", "N", "N", "N", "N", "N", "N", "Ga", "Ga", "Ga", "Ga", "Ga", "Ga", "Ga", "Ga", "N", "N", "N", "N", "N", "N", "N", "N", "Al", "Al", "Al", "Al", "Al", "Al", "Al", "Al", "N", "N", "N", "N", "N", "N", "N", "N", "Na", "Na", "Na", "Na", "Na", "Na", "Na", "Na", "Na", "Na", "Na", "Na", "Na", "Na", "Na", "Na", "Na", "Na", "Na"], "cartesian_positions_angstrom": [[0.032, 8.694, -13.452], [1.497, 4.584, -13.404], [4.707, 4.48, -13.401], [6.285, 1.33, -13.39], [3.192, 7.509, -13.286], [3.148, 10.865, -11.216], [6.292, 3.686, -9.887], [6.292, 9.065, -9.9], [3.147, 3.65, -9.914], [1.551, 6.311, -9.897], [4.736, 6.313, -9.898], [1.497, 0.982, -9.931], [4.795, 0.985, -9.93], [3.146, 8.899, -9.917], [1.554, 2.739, -10.304], [4.74, 2.739, -10.341], [-0.0, 10.925, -10.212], [-0.004, 5.449, -10.542], [1.575, 8.124, -10.323], [4.719, 8.125, -10.326], [3.144, 5.457, -10.523], [1.602, 0.9, -7.989], [4.689, 0.904, -7.992], [3.146, 9.094, -7.989], [1.578, 2.719, -7.292], [4.714, 2.718, -7.284], [-0.0, 5.447, -7.255], [-0.0, 10.904, -7.312], [3.146, 5.448, -7.268], [4.709, 8.164, -7.288], [1.584, 8.164, -7.286], [3.147, -0.008, -7.294], [4.72, 6.339, -7.911], [1.57, 6.338, -7.91], [3.149, 3.642, -7.898], [6.288, 3.638, -7.891], [6.292, 9.071, -7.857], [6.291, 5.448, -5.357], [1.579, 8.172, -5.375], [0.0, 0.006, -5.393], [1.575, 2.716, -5.378], [3.145, 5.447, -5.362], [4.713, 8.172, -5.376], [3.146, 10.893, -5.39], [4.717, 2.716, -5.376], [4.717, 6.358, -4.816], [0.0, 9.082, -4.832], [4.718, 0.905, -4.824], [0.001, 3.627, -4.822], [1.574, 6.358, -4.815], [3.146, 9.081, -4.82], [1.574, 0.906, -4.825], [3.145, 3.63, -4.821], [4.718, 6.356, -2.846], [0.0, 9.08, -2.846], [4.718, 0.908, -2.846], [0.0, 3.632, -2.846], [1.573, 6.356, -2.846], [3.145, 9.08, -2.846], [1.573, 0.908, -2.846], [3.145, 3.632, -2.846], [6.291, 5.448, -2.178], [1.573, 8.172, -2.178], [0.0, 0.0, -2.178], [1.573, 2.724, -2.178], [3.145, 5.448, -2.178], [4.718, 8.172, -2.178], [3.145, 10.896, -2.178], [4.718, 2.724, -2.178], [6.291, 5.448, -0.286], [1.573, 8.172, -0.286], [0.0, 0.0, -0.286], [1.573, 2.724, -0.286], [3.145, 5.448, -0.286], [4.718, 8.172, -0.286], [3.145, 10.896, -0.286], [4.718, 2.724, -0.286], [4.718, 6.356, 0.286], [0.0, 9.08, 0.286], [4.718, 0.908, 0.286], [0.0, 3.632, 0.286], [1.573, 6.356, 0.286], [3.145, 9.08, 0.286], [1.573, 0.908, 0.286], [3.145, 3.632, 0.286], [4.718, 6.356, 2.252], [0.0, 9.08, 2.252], [4.718, 0.908, 2.252], [0.0, 3.632, 2.252], [1.573, 6.356, 2.252], [3.145, 9.08, 2.252], [1.573, 0.908, 2.252], [3.145, 3.632, 2.252], [6.291, 5.448, 2.919], [1.573, 8.172, 2.919], [0.0, 0.0, 2.919], [1.573, 2.724, 2.919], [3.145, 5.448, 2.919], [4.718, 8.172, 2.919], [3.145, 10.896, 2.919], [4.718, 2.724, 2.919], [6.291, 5.451, 4.826], [1.573, 8.174, 4.826], [0.0, -0.001, 4.824], [1.573, 2.725, 4.822], [3.145, 5.45, 4.824], [4.718, 8.173, 4.826], [3.145, 10.895, 4.826], [4.718, 2.724, 4.822], [4.717, 6.358, 5.381], [-0.0, 9.082, 5.387], [4.719, 0.909, 5.382], [-0.0, 3.631, 5.377], [1.574, 6.359, 5.381], [3.146, 9.082, 5.386], [1.572, 0.91, 5.382], [3.146, 3.633, 5.384], [-0.0, 3.628, 7.347], [4.72, 0.909, 7.356], [4.715, 6.358, 7.36], [3.145, 3.638, 7.36], [-0.0, 9.074, 7.368], [1.57, 0.909, 7.356], [1.575, 6.358, 7.36], [3.145, 9.079, 7.368], [6.291, 5.44, 7.976], [1.573, 8.172, 8.011], [3.145, 0.009, 7.994], [3.145, 5.449, 8.006], [4.718, 8.172, 8.01], [1.572, 2.725, 8.005], [4.718, 2.725, 8.004], [6.29, -0.001, 8.009], [6.29, 5.447, 9.872], [3.145, 0.003, 9.892], [1.597, 8.152, 9.931], [3.145, 5.488, 9.923], [1.574, 2.734, 9.906], [4.693, 8.152, 9.93], [4.716, 2.734, 9.906], [6.29, 10.883, 9.912], [1.551, 6.344, 10.494], [3.145, 9.105, 10.498], [4.739, 6.344, 10.494], [1.573, 0.912, 10.539], [-0.0, 3.635, 10.539], [6.29, 9.074, 10.552], [3.145, 3.643, 10.546], [4.717, 0.912, 10.539], [-0.001, 7.25, 12.126], [1.598, 4.631, 12.143], [1.611, 9.908, 12.151], [3.146, 1.818, 12.153], [-0.0, 1.814, 12.134], [4.691, 4.63, 12.143], [4.678, 9.908, 12.152], [3.137, 3.631, 15.46], [3.136, 0.086, 15.399], [3.135, 7.382, 14.77], [6.281, 1.945, 15.575], [6.283, 9.072, 15.656], [6.274, 5.671, 15.84], [3.072, 1.752, 18.523], [3.099, 8.887, 18.12], [3.092, 5.544, 18.196], [6.229, 0.022, 18.4], [6.247, 7.267, 19.648], [6.228, 3.803, 18.633]]}}, {"contact_face": "(211)", "contact_strains_percent": [5.3, -0.7], "area_angstrom2": 68.5, "formula": "Al39Ga32N72Na24", "electron_barrier_eV": 4.32, "hole_barrier_eV": -0.13, "interface_energy_J_per_m2": 1.79, "rough_electron_barrier_at_the_opposite_face_eV": 0.71, "k_mesh": [4, 4, 1], "largest_force_eV_per_angstrom": 0.088, "relaxation_settled": true, "thickest_mixed_layer_angstrom": 0.0, "contact_atoms": 24, "contact_atoms_over_3.6_angstrom_from_the_semiconductors": 12, "structure_from_the_learned_potential": {"lattice_angstrom": [[6.291, 0.0, 0.0], [0.0, 10.896, 0.0], [-3.178, -3.004, 35.5]], "species": ["Na", "Na", "Na", "Na", "Na", "Na", "N", "N", "N", "N", "N", "N", "N", "N", "Al", "Al", "Al", "Al", "Al", "Al", "Al", "Ga", "Ga", "Ga", "N", "N", "N", "N", "N", "N", "N", "N", "Ga", "Ga", "Ga", "Ga", "Ga", "Al", "Al", "Al", "Al", "Al", "Al", "Al", "Al", "N", "N", "N", "N", "N", "N", "N", "N", "Ga", "Ga", "Ga", "Ga", "Ga", "Ga", "Ga", "Ga", "N", "N", "N", "N", "N", "N", "N", "N", "Al", "Al", "Al", "Al", "Al", "Al", "Al", "Al", "N", "N", "N", "N", "N", "N", "N", "N", "Ga", "Ga", "Ga", "Ga", "Ga", "Ga", "Ga", "Ga", "N", "N", "N", "N", "N", "N", "N", "N", "Al", "Al", "Al", "Al", "Al", "Al", "Al", "Al", "N", "N", "N", "N", "N", "N", "N", "N", "Ga", "Ga", "Ga", "Ga", "Ga", "Ga", "Ga", "Ga", "N", "N", "N", "N", "N", "N", "N", "N", "Al", "Al", "Al", "Al", "Al", "Al", "Al", "Al", "N", "N", "N", "N", "N", "N", "N", "N", "Na", "Na", "Na", "Na", "Na", "Na", "Na", "Na", "Na", "Na", "Na", "Na", "Na", "Na", "Na", "Na", "Na", "Na"], "cartesian_positions_angstrom": [[0.091, 8.38, -13.46], [4.767, 4.426, -13.502], [1.553, 4.377, -13.45], [-0.063, 1.166, -13.549], [3.177, 7.351, -13.298], [3.14, 10.857, -11.196], [0.001, 3.693, -9.923], [3.152, 3.652, -9.922], [6.299, 9.067, -9.918], [4.739, 6.304, -9.913], [1.56, 6.31, -9.917], [4.785, 0.976, -9.935], [1.51, 0.969, -9.924], [3.13, 8.911, -9.93], [4.739, 2.737, -10.261], [1.561, 2.735, -10.154], [0.002, 10.925, -10.089], [0.005, 5.465, -10.531], [1.575, 8.12, -10.398], [4.716, 8.13, -10.136], [3.147, 5.454, -10.552], [4.677, 0.904, -7.975], [1.615, 0.894, -7.962], [3.124, 9.097, -7.984], [1.579, 2.721, -7.307], [4.716, 2.718, -7.288], [0.008, 5.455, -7.259], [-0.002, 10.907, -7.33], [3.142, 5.457, -7.265], [4.702, 8.164, -7.315], [1.59, 8.158, -7.275], [3.148, -0.014, -7.284], [4.72, 6.325, -7.889], [1.576, 6.347, -7.921], [3.155, 3.658, -7.866], [6.285, 3.651, -7.863], [6.307, 9.06, -7.825], [6.295, 5.451, -5.35], [1.583, 8.169, -5.363], [0.0, 0.008, -5.39], [1.575, 2.717, -5.373], [3.145, 5.45, -5.351], [4.71, 8.172, -5.378], [3.148, 10.89, -5.376], [4.719, 2.716, -5.365], [4.718, 6.358, -4.824], [-0.002, 9.082, -4.846], [4.719, 0.903, -4.831], [0.002, 3.627, -4.831], [1.574, 6.356, -4.815], [3.148, 9.078, -4.822], [1.573, 0.904, -4.835], [3.145, 3.628, -4.83], [4.718, 6.356, -2.846], [0.0, 9.08, -2.846], [4.718, 0.908, -2.846], [0.0, 3.632, -2.846], [1.573, 6.356, -2.846], [3.145, 9.08, -2.846], [1.573, 0.908, -2.846], [3.145, 3.632, -2.846], [6.291, 5.448, -2.178], [1.573, 8.172, -2.178], [0.0, 0.0, -2.178], [1.573, 2.724, -2.178], [3.145, 5.448, -2.178], [4.718, 8.172, -2.178], [3.145, 10.896, -2.178], [4.718, 2.724, -2.178], [6.291, 5.448, -0.286], [1.573, 8.172, -0.286], [0.0, 0.0, -0.286], [1.573, 2.724, -0.286], [3.145, 5.448, -0.286], [4.718, 8.172, -0.286], [3.145, 10.896, -0.286], [4.718, 2.724, -0.286], [4.718, 6.356, 0.286], [0.0, 9.08, 0.286], [4.718, 0.908, 0.286], [0.0, 3.632, 0.286], [1.573, 6.356, 0.286], [3.145, 9.08, 0.286], [1.573, 0.908, 0.286], [3.145, 3.632, 0.286], [4.718, 6.356, 2.252], [0.0, 9.08, 2.252], [4.718, 0.908, 2.252], [0.0, 3.632, 2.252], [1.573, 6.356, 2.252], [3.145, 9.08, 2.252], [1.573, 0.908, 2.252], [3.145, 3.632, 2.252], [6.291, 5.448, 2.919], [1.573, 8.172, 2.919], [0.0, 0.0, 2.919], [1.573, 2.724, 2.919], [3.145, 5.448, 2.919], [4.718, 8.172, 2.919], [3.145, 10.896, 2.919], [4.718, 2.724, 2.919], [6.292, 5.447, 4.829], [1.574, 8.169, 4.822], [0.001, 0.002, 4.828], [1.574, 2.726, 4.829], [3.147, 5.447, 4.829], [4.719, 8.169, 4.822], [3.146, 10.898, 4.828], [4.72, 2.726, 4.829], [4.718, 6.357, 5.388], [0.0, 9.072, 5.376], [4.718, 0.909, 5.372], [0.001, 3.636, 5.385], [1.574, 6.356, 5.388], [3.146, 9.072, 5.376], [1.573, 0.91, 5.373], [3.146, 3.636, 5.384], [0.001, 9.072, 7.352], [3.146, 9.072, 7.353], [1.574, 6.359, 7.37], [4.718, 6.359, 7.37], [1.573, 0.912, 7.358], [0.001, 3.635, 7.376], [4.718, 0.911, 7.358], [3.146, 3.634, 7.374], [3.145, 10.882, 7.946], [-0.0, 10.882, 7.945], [4.718, 2.728, 7.986], [1.574, 2.728, 7.989], [3.146, 5.458, 8.007], [0.0, 5.46, 8.003], [4.718, 8.174, 8.013], [1.573, 8.173, 8.014], [3.146, 0.025, 9.862], [0.002, 0.024, 9.86], [4.722, 2.683, 9.932], [1.575, 2.682, 9.937], [3.15, 5.438, 9.927], [4.721, 8.196, 9.933], [0.001, 5.44, 9.922], [1.574, 8.194, 9.933], [4.72, 0.88, 10.37], [1.573, 0.878, 10.374], [3.148, 3.634, 10.491], [0.002, 3.638, 10.479], [3.147, 9.099, 10.549], [4.72, 6.364, 10.551], [1.574, 6.362, 10.553], [6.292, 9.099, 10.551], [4.729, 10.319, 12.128], [3.152, 7.274, 12.142], [1.57, 10.294, 12.121], [4.723, 4.2, 12.17], [1.571, 4.253, 12.152], [6.292, 7.266, 12.158], [3.112, 5.741, 15.647], [3.105, 9.326, 15.519], [3.112, 2.128, 15.173], [-0.038, 7.696, 16.051], [-0.037, 11.171, 15.983], [-0.031, 4.061, 15.875], [3.115, 7.541, 18.719], [3.091, 0.259, 18.612], [3.097, 3.822, 18.781], [-0.057, 9.486, 19.823], [-0.063, 2.205, 18.867], [-0.022, 5.906, 19.126]]}, "structure_relaxed_in_r2scan": {"lattice_angstrom": [[6.291, 0.0, 0.0], [0.0, 10.896, 0.0], [-3.173, -3.21, 35.035]], "species": ["Na", "Na", "Na", "Na", "Na", "Na", "N", "N", "N", "N", "N", "N", "N", "N", "Al", "Al", "Al", "Al", "Al", "Al", "Al", "Ga", "Ga", "Ga", "N", "N", "N", "N", "N", "N", "N", "N", "Ga", "Ga", "Ga", "Ga", "Ga", "Al", "Al", "Al", "Al", "Al", "Al", "Al", "Al", "N", "N", "N", "N", "N", "N", "N", "N", "Ga", "Ga", "Ga", "Ga", "Ga", "Ga", "Ga", "Ga", "N", "N", "N", "N", "N", "N", "N", "N", "Al", "Al", "Al", "Al", "Al", "Al", "Al", "Al", "N", "N", "N", "N", "N", "N", "N", "N", "Ga", "Ga", "Ga", "Ga", "Ga", "Ga", "Ga", "Ga", "N", "N", "N", "N", "N", "N", "N", "N", "Al", "Al", "Al", "Al", "Al", "Al", "Al", "Al", "N", "N", "N", "N", "N", "N", "N", "N", "Ga", "Ga", "Ga", "Ga", "Ga", "Ga", "Ga", "Ga", "N", "N", "N", "N", "N", "N", "N", "N", "Al", "Al", "Al", "Al", "Al", "Al", "Al", "Al", "N", "N", "N", "N", "N", "N", "N", "N", "Na", "Na", "Na", "Na", "Na", "Na", "Na", "Na", "Na", "Na", "Na", "Na", "Na", "Na", "Na", "Na", "Na", "Na"], "cartesian_positions_angstrom": [[-0.018, 8.453, -13.518], [4.757, 4.555, -13.437], [1.534, 4.549, -13.442], [-0.034, 1.285, -13.433], [3.134, 7.474, -13.294], [3.144, 10.86, -11.205], [-0.0, 3.694, -9.883], [3.145, 3.654, -9.915], [6.285, 9.066, -9.894], [4.735, 6.31, -9.895], [1.553, 6.31, -9.89], [4.794, 0.989, -9.934], [1.497, 0.988, -9.931], [3.149, 8.897, -9.92], [4.74, 2.746, -10.32], [1.55, 2.744, -10.314], [-0.001, 10.924, -10.196], [-0.0, 5.457, -10.536], [1.571, 8.125, -10.313], [4.716, 8.121, -10.369], [3.144, 5.463, -10.534], [4.687, 0.906, -7.988], [1.603, 0.903, -7.987], [3.147, 9.091, -7.991], [1.579, 2.72, -7.286], [4.711, 2.722, -7.287], [-0.002, 5.45, -7.254], [-0.002, 10.904, -7.314], [3.146, 5.452, -7.264], [4.706, 8.167, -7.28], [1.583, 8.166, -7.28], [3.146, -0.009, -7.296], [4.719, 6.346, -7.91], [1.57, 6.342, -7.903], [3.145, 3.647, -7.895], [6.29, 3.642, -7.884], [6.288, 9.067, -7.856], [6.289, 5.45, -5.355], [1.578, 8.175, -5.371], [-0.001, 0.007, -5.393], [1.574, 2.716, -5.374], [3.146, 5.45, -5.358], [4.711, 8.174, -5.371], [3.146, 10.894, -5.39], [4.716, 2.717, -5.374], [4.717, 6.36, -4.815], [-0.001, 9.084, -4.833], [4.717, 0.906, -4.827], [-0.0, 3.628, -4.825], [1.573, 6.359, -4.818], [3.145, 9.084, -4.82], [1.572, 0.905, -4.828], [3.145, 3.631, -4.824], [4.718, 6.356, -2.846], [0.0, 9.08, -2.846], [4.718, 0.908, -2.846], [0.0, 3.632, -2.846], [1.573, 6.356, -2.846], [3.145, 9.08, -2.846], [1.573, 0.908, -2.846], [3.145, 3.632, -2.846], [6.291, 5.448, -2.178], [1.573, 8.172, -2.178], [0.0, 0.0, -2.178], [1.573, 2.724, -2.178], [3.145, 5.448, -2.178], [4.718, 8.172, -2.178], [3.145, 10.896, -2.178], [4.718, 2.724, -2.178], [6.291, 5.448, -0.286], [1.573, 8.172, -0.286], [0.0, 0.0, -0.286], [1.573, 2.724, -0.286], [3.145, 5.448, -0.286], [4.718, 8.172, -0.286], [3.145, 10.896, -0.286], [4.718, 2.724, -0.286], [4.718, 6.356, 0.286], [0.0, 9.08, 0.286], [4.718, 0.908, 0.286], [0.0, 3.632, 0.286], [1.573, 6.356, 0.286], [3.145, 9.08, 0.286], [1.573, 0.908, 0.286], [3.145, 3.632, 0.286], [4.718, 6.356, 2.252], [0.0, 9.08, 2.252], [4.718, 0.908, 2.252], [0.0, 3.632, 2.252], [1.573, 6.356, 2.252], [3.145, 9.08, 2.252], [1.573, 0.908, 2.252], [3.145, 3.632, 2.252], [6.291, 5.448, 2.919], [1.573, 8.172, 2.919], [0.0, 0.0, 2.919], [1.573, 2.724, 2.919], [3.145, 5.448, 2.919], [4.718, 8.172, 2.919], [3.145, 10.896, 2.919], [4.718, 2.724, 2.919], [6.291, 5.448, 4.83], [1.573, 8.173, 4.823], [0.0, 0.004, 4.828], [1.573, 2.73, 4.83], [3.144, 5.45, 4.83], [4.717, 8.17, 4.823], [3.144, 10.902, 4.828], [4.717, 2.728, 4.83], [4.718, 6.359, 5.381], [-0.001, 9.077, 5.37], [4.718, 0.912, 5.368], [-0.001, 3.638, 5.379], [1.572, 6.361, 5.381], [3.146, 9.079, 5.37], [1.572, 0.915, 5.368], [3.146, 3.64, 5.379], [-0.0, 9.077, 7.345], [3.145, 9.077, 7.345], [1.572, 6.364, 7.36], [4.717, 6.365, 7.36], [1.573, 0.918, 7.35], [-0.0, 3.638, 7.37], [4.717, 0.918, 7.351], [3.145, 3.637, 7.368], [3.145, 10.888, 7.949], [-0.001, 10.889, 7.947], [4.717, 2.732, 7.989], [1.572, 2.731, 7.989], [3.145, 5.462, 7.999], [-0.001, 5.463, 7.998], [4.718, 8.18, 8.009], [1.572, 8.179, 8.009], [3.145, 0.033, 9.857], [-0.001, 0.032, 9.854], [4.72, 2.692, 9.926], [1.57, 2.692, 9.926], [3.145, 5.448, 9.907], [4.72, 8.2, 9.916], [-0.001, 5.449, 9.906], [1.57, 8.201, 9.917], [4.718, 0.887, 10.38], [1.572, 0.887, 10.378], [3.145, 3.646, 10.48], [-0.001, 3.648, 10.476], [3.145, 9.106, 10.542], [4.718, 6.371, 10.543], [1.572, 6.371, 10.543], [6.29, 9.106, 10.544], [4.726, 10.268, 12.101], [3.146, 7.277, 12.113], [1.562, 10.274, 12.101], [4.722, 4.292, 12.126], [1.567, 4.29, 12.127], [6.291, 7.273, 12.136], [3.121, 5.665, 15.451], [3.117, 9.241, 15.371], [3.124, 2.003, 14.892], [-0.031, 7.623, 15.946], [-0.025, 11.106, 15.823], [-0.024, 3.958, 15.655], [3.109, 7.478, 18.411], [3.102, 0.176, 18.274], [3.103, 3.731, 18.329], [-0.042, 9.394, 19.478], [-0.045, 2.157, 18.565], [-0.036, 5.838, 18.827]]}}], "notes_on_the_results": {"notes": ["at hole barriers under 0.60 eV the Fermi level is inside r²SCAN's own valence band, whose holes may hold the barrier up", "the search could add or remove atoms at the chemical potentials given, as if from a reservoir, and the interface energy includes what that gained; had the two crystals been their only source, with pure elements left over or the alloy's proportions shifted, the same cells would give 1.78 J/m², or less if those elements reacted in turn", "in cells 1 and 2 the thin contact has sheared, changed its structure or lost its order, as most atoms in its middle have left its crystal's sites, and the interface energy includes what that gained"]}, "run_times": ["structure search with the learned potential PET-MAD, 3 runs (167 to 168 atoms): 718 to 984 s each on 16 vCPUs (AMD EPYC).", "r²SCAN relaxation in our DFT code, 2 runs (167 to 168 atoms): 279 to 473 s each on 16 vCPUs (Intel Xeon).", "r²SCAN single point in our DFT code (168 atoms): 891 s on 16 vCPUs (Intel Xeon).", "r²SCAN single point in our DFT code (167 atoms): 221 s on 16 vCPUs (Intel Xeon)."]}